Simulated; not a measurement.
{"material": "amorphous Ga₁O₀.₉₁N₀.₃₉ on GaN", "family": "amorphous insulators on GaN and silicon carbide", "design": {"channel": "GaN", "host": "Ga", "guest": null, "share": 0.2, "nitrogen": 0.3}, "what": "band alignment of amorphous Ga₁O₀.₉₁N₀.₃₉ on GaN(0001)", "method": "The line-up is the mean of 10 stacks in r²SCAN, and the insulator's edges are the median of 6 vibrating cells in dielectric-dependent PBE0. All were quenched with the learned potential PET-MAD. The channel's edges are HSE06's, with spin–orbit coupling. The code is our DFT code, but for the channel's lattice and spin–orbit shift and the permittivity, which are VASP's. The interfaces are abrupt, with no interlayer. A stack has a gap if r²SCAN gives it over 0.3 eV at its one k-point. The others are averaged in, and the barriers are unsound if they are the majority. The optical permittivity is from r²SCAN in VASP.", "check_against_measurements": {"summary": "Barriers for holes were compared with 18 photoemission values from three groups, mostly of simple oxides on GaN. A change of insulator within one group's values was 0.63 eV off, against 1.03 eV for predicting no change, but among the metal oxides alone it was hardly better than predicting no change. Barriers for electrons failed the same check (1.6 eV off, no better than no change), and oxynitrides, the interface's own dipole and the other properties are unchecked.", "properties": {"barrier for holes": {"bar": "missed, with an error in a change of 0.63 eV, where 0.5 was allowed and predicting no change gives 1.03", "least_change_taken_as_resolved": "0.65 eV"}}, "failed": {"barrier for electrons": "an error in a change of 1.63 eV, against a bar of 0.50 and 1.60 for predicting no change"}}, "known_limit": "Against 12 measured cases on GaN and SiC, ten of this method's conduction edges were within about 0.8 eV, as often high as low. MgO's was about 3 eV too low, and that of an oxide of Al and Ti 1.5 eV too high. So a change in the barrier for electrons between insulators was no better than predicting none.", "caveats": ["By our own rule, a cell is partly crystallised if its cations' strongest Bragg peak is over half a perfect crystal's. Glassy ones have 0.15 to 0.4 of it, and some lie between.", "The hybrid's gaps of these glasses can miss those of real films by about 2 eV either way. Silica's is 9.9 eV against a measured 8.9 (Afanas'ev and Stesmans, 2000), and MgO's barriers on GaN are 2.3 eV for holes and 0.1 for electrons, against a measured 1.2 and 2.8 (Supardan and colleagues, 2019)."], "against_photoemission": "This very pair wasn't compared. In the check's Ga₂O₃ on GaN, the insulator's conduction edge over the channel's valence edge is 0.38 eV below one group's measured value, and the barrier for holes is within 0.1 eV of one group's measured value. Nitrogen moves the valence edge, and this design may miss by another amount.", "percent_of_stacks_with_a_gap": 90.0, "channel_gap_ev": 3.154, "values": {"electron_barrier_ev": 0.157, "hole_barrier_ev": 0.02, "insulator_gap_ev": 3.331, "density_g_cm3": 5.217, "optical_permittivity": 4.152}, "standard_errors_of_sampling": {"electron_barrier_ev": 0.06, "hole_barrier_ev": 0.098, "insulator_gap_ev": 0.08, "density_g_cm3": 0.072, "optical_permittivity": 0.051}, "partly_crystallised_but_counted_with_the_rest": {"stacks": "0 of 10", "cells_of_the_glass": "0 of 6"}, "definitions": "The barrier for holes is the channel's valence edge less the insulator's, and that for electrons is the insulator's conduction edge less the channel's. By our own rule, the glass's valence edge passes over one filled level for every 20 anions, which in oxides usually puts it 0.2 to 0.7 eV under the highest, and with nitrogen can put it further. Its conduction edge passes over up to as many empty levels that are spread over fewer than ten atoms.", "run_times": ["r²SCAN and HSE06 on the channel's crystal in our DFT code (4 atoms): 11 s on 16 vCPUs (Intel Xeon).", "melt, quench and vibrations of the glass with PET-MAD, 6 runs (129 atoms): 2,944 to 3,300 s each on 4 vCPUs (AMD EPYC).", "r²SCAN relaxation of the glass in our DFT code, 6 runs (129 atoms): 248 to 1,184 s each on 16 vCPUs (Intel Xeon).", "levels of the glass in our DFT code, once with HSE06 and twice with dielectric-dependent PBE0, 6 runs (129 atoms): 490 to 1,210 s each on 16 vCPUs (AMD EPYC, Intel Xeon).", "melt and quench of the insulator on the channel with PET-MAD, 10 runs (314 atoms): 1,257 to 2,028 s each on 16 vCPUs (AMD EPYC, Intel Xeon).", "r²SCAN relaxation of the stack in our DFT code, 10 runs (404 atoms): 375 to 792 s each on 16 vCPUs (AMD EPYC, Intel Xeon)."]}